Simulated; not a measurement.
{"material": "amorphous Zn₀.₆Ho₀.₄O₁.₂ on GaN", "family": "amorphous insulators on GaN and silicon carbide", "design": {"channel": "GaN", "host": "Zn", "guest": "Ho", "share": 0.4, "nitrogen": 0}, "what": "one cell of amorphous Zn₀.₆Ho₀.₄O₁.₂", "formula": "Ho22Zn33O66", "method": "Quenched from the melt with the learned potential PET-MAD, which also gave the vibrations, and relaxed with its cell in r²SCAN (our DFT code). The gap with vibrations is from one snapshot, so its difference from the gap at rest is noisy. A gap is at Γ. It passes over one filled level for every 20 anions, and up to as many empty ones that are spread over fewer than ten atoms. The optical permittivity is from r²SCAN in VASP.", "check_against_measurements": {"summary": "Barriers for holes were compared with 18 photoemission values from three groups, mostly of simple oxides on GaN. A change of insulator within one group's values was 0.63 eV off, against 1.03 eV for predicting no change, but among the metal oxides alone it was hardly better than predicting no change. Barriers for electrons failed the same check (1.6 eV off, no better than no change), and oxynitrides, the interface's own dipole and the other properties are unchecked.", "properties": {"barrier for holes": {"bar": "missed, with an error in a change of 0.63 eV, where 0.5 was allowed and predicting no change gives 1.03", "least_change_taken_as_resolved": "0.65 eV"}}, "failed": {"barrier for electrons": "an error in a change of 1.63 eV, against a bar of 0.50 and 1.60 for predicting no change"}}, "known_limit": "Against 12 measured cases on GaN and SiC, ten of this method's conduction edges were within about 0.8 eV, as often high as low. MgO's was about 3 eV too low, and that of an oxide of Al and Ti 1.5 eV too high. So a change in the barrier for electrons between insulators was no better than predicting none. Where our DFT code holds a lanthanide's 4f shell in the core, it uses pslibrary's PAW files with an added f projector. That projector was set by agreement with VASP, so a repeat in VASP isn't wholly independent.", "caveats": ["The learned potential treated Ho as Y. DFT has Ho with its 4f shell in the core, so the edges leave out any 4f levels.", "By our own rule, a cell is partly crystallised if its cations' strongest Bragg peak is over half a perfect crystal's. Glassy ones have 0.15 to 0.4 of it, and some lie between.", "The hybrid's gaps of these glasses can miss those of real films by about 2 eV either way. Silica's is 9.9 eV against a measured 8.9 (Afanas'ev and Stesmans, 2000), and MgO's barriers on GaN are 2.3 eV for holes and 0.1 for electrons, against a measured 1.2 and 2.8 (Supardan and colleagues, 2019)."], "quench_ps": 14.7, "partly_crystallised": false, "density_g_cm3": 7.345, "optical_permittivity_zz": 4.07, "gap_ev": {"r2scan": 2.416, "hse06": 3.546, "dielectric_dependent_pbe0": 4.234, "dielectric_dependent_pbe0_with_vibrations": 4.113}, "cations": {"Ho": {"anions_around": 6.545, "median_bond_angstrom": 2.293}, "Zn": {"anions_around": 4.061, "median_bond_angstrom": 1.997}}, "largest_force_left_ev_angstrom": 0.031, "structure_from_learned_potential": {"lattice_angstrom": [[11.629, 0.0, 0.0], [0.0, 11.629, 0.0], [0.0, 0.0, 11.629]], "sites_fractional": [["O", 0.9239, 0.0557, 0.8564], ["Ho", 0.5147, 0.7366, 0.5361], ["O", 0.0574, 0.4616, 0.2382], ["O", 0.5238, 0.2415, 0.6869], ["Ho", 0.3925, 0.8396, 0.0337], ["O", 0.8436, 0.8711, 0.3211], ["Ho", 0.1648, 0.6342, 0.8373], ["Zn", 0.5619, 0.1453, 0.3798], ["O", 0.8744, 0.8989, 0.6308], ["Ho", 0.7575, 0.9836, 0.492], ["Zn", 0.0013, 0.7324, 0.0589], ["O", 0.0509, 0.431, 0.5094], ["O", 0.5561, 0.6122, 0.3852], ["Zn", 0.9764, 0.6009, 0.2436], ["O", 0.728, 0.851, 0.9038], ["O", 0.7541, 0.0281, 0.1018], ["O", 0.9136, 0.2461, 0.2902], ["O", 0.2499, 0.1906, 0.8382], ["Zn", 0.0336, 0.4506, 0.9864], ["Zn", 0.1143, 0.9588, 0.0819], ["O", 0.9592, 0.8948, 0.0887], ["O", 0.5748, 0.693, 0.717], ["O", 0.2654, 0.3317, 0.5857], ["O", 0.2798, 0.1655, 0.102], ["O", 0.1406, 0.3278, 0.0129], ["Ho", 0.0829, 0.1595, 0.9381], ["Zn", 0.3932, 0.9599, 0.4842], ["Zn", 0.3574, 0.1107, 0.9614], ["Ho", 0.7483, 0.7062, 0.3479], ["Ho", 0.2815, 0.9473, 0.7529], ["Zn", 0.8389, 0.9554, 0.9786], ["Zn", 0.5025, 0.5234, 0.0045], ["O", 0.3581, 0.7011, 0.1686], ["Ho", 0.8934, 0.0384, 0.2316], ["Zn", 0.753, 0.2319, 0.3087], ["Zn", 0.9934, 0.8094, 0.3156], ["O", 0.7034, 0.0606, 0.3155], ["Zn", 0.4944, 0.7123, 0.2612], ["O", 0.8683, 0.6529, 0.6628], ["Zn", 0.9079, 0.5003, 0.4428], ["O", 0.6216, 0.95, 0.6997], ["O", 0.9849, 0.49, 0.8115], ["O", 0.2923, 0.0702, 0.5996], ["Zn", 0.9393, 0.0463, 0.6746], ["O", 0.0941, 0.7237, 0.2099], ["Zn", 0.3884, 0.5361, 0.4156], ["O", 0.6731, 0.2914, 0.1796], ["Ho", 0.1312, 0.0262, 0.4893], ["O", 0.2592, 0.3651, 0.2796], ["Ho", 0.2346, 0.5528, 0.1683], ["Zn", 0.7026, 0.2927, 0.6256], ["Zn", 0.9005, 0.6413, 0.8294], ["O", 0.8357, 0.3894, 0.5542], ["O", 0.1091, 0.8448, 0.4319], ["O", 0.4243, 0.8127, 0.3848], ["Zn", 0.6462, 0.938, 0.207], ["Ho", 0.6016, 0.1486, 0.0849], ["O", 0.3015, 0.7627, 0.8531], ["O", 0.7354, 0.3153, 0.7958], ["O", 0.2839, 0.0153, 0.3666], ["O", 0.6145, 0.462, 0.619], ["O", 0.3683, 0.4508, 0.0772], ["O", 0.1293, 0.2027, 0.3953], ["Ho", 0.7832, 0.4397, 0.1546], ["Zn", 0.5711, 0.2763, 0.8476], ["O", 0.7793, 0.5079, 0.3347], ["O", 0.4657, 0.2442, 0.9794], ["O", 0.7522, 0.5818, 0.8728], ["Zn", 0.4521, 0.7139, 0.8153], ["Zn", 0.2704, 0.7059, 0.595], ["O", 0.038, 0.1123, 0.1166], ["Ho", 0.3089, 0.3571, 0.9212], ["Zn", 0.3769, 0.3002, 0.1616], ["Ho", 0.0949, 0.2692, 0.2108], ["O", 0.1081, 0.902, 0.6766], ["O", 0.2493, 0.6017, 0.361], ["O", 0.1577, 0.9838, 0.9148], ["O", 0.1246, 0.586, 0.0138], ["Zn", 0.782, 0.1488, 0.8035], ["O", 0.4963, 0.4509, 0.8445], ["O", 0.6703, 0.2556, 0.4506], ["Ho", 0.4279, 0.4152, 0.6531], ["Zn", 0.0334, 0.9074, 0.8308], ["O", 0.1323, 0.6392, 0.643], ["Ho", 0.2534, 0.8089, 0.3043], ["Zn", 0.8182, 0.4206, 0.8844], ["O", 0.2539, 0.472, 0.7809], ["O", 0.3886, 0.5911, 0.579], ["O", 0.4238, 0.9747, 0.8887], ["Zn", 0.161, 0.4597, 0.6368], ["O", 0.9368, 0.6639, 0.4087], ["O", 0.7956, 0.1378, 0.6293], ["O", 0.6412, 0.529, 0.0882], ["O", 0.5448, 0.029, 0.4934], ["O", 0.9368, 0.054, 0.436], ["O", 0.2563, 0.9138, 0.1445], ["O", 0.6399, 0.7732, 0.2018], ["O", 0.6523, 0.1199, 0.9019], ["Ho", 0.0015, 0.7634, 0.5755], ["Ho", 0.9566, 0.24, 0.4872], ["Ho", 0.6991, 0.6975, 0.0295], ["Zn", 0.9048, 0.4832, 0.6663], ["O", 0.0071, 0.752, 0.8827], ["O", 0.3636, 0.8387, 0.6147], ["O", 0.4984, 0.982, 0.1296], ["O", 0.056, 0.1567, 0.6325], ["O", 0.5128, 0.7006, 0.9715], ["O", 0.4477, 0.3864, 0.451], ["O", 0.6934, 0.7939, 0.5069], ["Ho", 0.3158, 0.2425, 0.4176], ["Ho", 0.6302, 0.4389, 0.4383], ["O", 0.8633, 0.6395, 0.1263], ["Zn", 0.2145, 0.2014, 0.6752], ["Ho", 0.734, 0.7987, 0.7129], ["Zn", 0.3502, 0.0505, 0.2103], ["Zn", 0.5531, 0.0893, 0.6483], ["Zn", 0.5953, 0.967, 0.8648], ["Zn", 0.6291, 0.5355, 0.7665], ["Zn", 0.1523, 0.4654, 0.385], ["O", 0.8938, 0.3739, 0.0194], ["O", 0.4477, 0.1904, 0.2717]]}, "structure_after_r2scan": {"lattice_angstrom": [[11.619, -0.03, 0.089], [-0.03, 11.58, -0.226], [0.089, -0.226, 11.502]], "sites_fractional": [["O", 0.921, 0.0573, 0.8547], ["Ho", 0.5149, 0.7363, 0.5359], ["O", 0.0576, 0.4618, 0.2452], ["O", 0.5094, 0.2405, 0.6917], ["Ho", 0.3906, 0.8395, 0.0322], ["O", 0.8433, 0.8701, 0.3219], ["Ho", 0.1657, 0.6344, 0.8385], ["Zn", 0.5627, 0.1407, 0.3804], ["O", 0.8768, 0.8976, 0.6251], ["Ho", 0.7608, 0.9811, 0.4915], ["Zn", 0.9993, 0.7368, 0.0624], ["O", 0.0517, 0.4317, 0.5129], ["O", 0.5563, 0.611, 0.3826], ["Zn", 0.9755, 0.6004, 0.2381], ["O", 0.7274, 0.8497, 0.9016], ["O", 0.7511, 0.0326, 0.1025], ["O", 0.9182, 0.2424, 0.2974], ["O", 0.2479, 0.1891, 0.8432], ["Zn", 0.033, 0.449, 0.9869], ["Zn", 0.1148, 0.965, 0.0847], ["O", 0.957, 0.8997, 0.0878], ["O", 0.5791, 0.6933, 0.7147], ["O", 0.2683, 0.3276, 0.5858], ["O", 0.2738, 0.1651, 0.1128], ["O", 0.1402, 0.327, 0.0164], ["Ho", 0.0762, 0.1603, 0.9374], ["Zn", 0.3935, 0.9587, 0.488], ["Zn", 0.3506, 0.1117, 0.9647], ["Ho", 0.7489, 0.7051, 0.3429], ["Ho", 0.2788, 0.9445, 0.7559], ["Zn", 0.8368, 0.9594, 0.9766], ["Zn", 0.4958, 0.53, 0.0054], ["O", 0.3569, 0.701, 0.1661], ["Ho", 0.8924, 0.0375, 0.2329], ["Zn", 0.7562, 0.2358, 0.3092], ["Zn", 0.9935, 0.8108, 0.3227], ["O", 0.7092, 0.0612, 0.3197], ["Zn", 0.4944, 0.7102, 0.2588], ["O", 0.8701, 0.6565, 0.6657], ["Zn", 0.9096, 0.4932, 0.4283], ["O", 0.6302, 0.9569, 0.6985], ["O", 0.9856, 0.4873, 0.8055], ["O", 0.2924, 0.0607, 0.6056], ["Zn", 0.9449, 0.0442, 0.6743], ["O", 0.0939, 0.7237, 0.2093], ["Zn", 0.3905, 0.5348, 0.4127], ["O", 0.6754, 0.2928, 0.1807], ["Ho", 0.1338, 0.029, 0.4879], ["O", 0.2605, 0.3688, 0.2834], ["Ho", 0.2319, 0.5533, 0.1699], ["Zn", 0.7059, 0.2959, 0.6201], ["Zn", 0.8989, 0.64, 0.8323], ["O", 0.8376, 0.3902, 0.5449], ["O", 0.1129, 0.8446, 0.4354], ["O", 0.4216, 0.8098, 0.3882], ["Zn", 0.646, 0.9402, 0.2064], ["Ho", 0.5975, 0.1486, 0.0878], ["O", 0.3008, 0.763, 0.8571], ["O", 0.7294, 0.313, 0.7912], ["O", 0.2878, 0.0158, 0.3683], ["O", 0.6148, 0.4597, 0.6181], ["O", 0.3649, 0.4525, 0.0791], ["O", 0.1324, 0.2013, 0.3942], ["Ho", 0.7739, 0.444, 0.144], ["Zn", 0.5663, 0.2786, 0.8506], ["O", 0.7775, 0.5066, 0.3276], ["O", 0.4604, 0.246, 0.9877], ["O", 0.7528, 0.5762, 0.8774], ["Zn", 0.4509, 0.7137, 0.8105], ["Zn", 0.2709, 0.7022, 0.5896], ["O", 0.0326, 0.1162, 0.1143], ["Ho", 0.3057, 0.3588, 0.9209], ["Zn", 0.3786, 0.3009, 0.1592], ["Ho", 0.0975, 0.2682, 0.2141], ["O", 0.106, 0.8986, 0.6822], ["O", 0.2516, 0.6073, 0.365], ["O", 0.1559, 0.9871, 0.9172], ["O", 0.1292, 0.581, 0.0132], ["Zn", 0.7741, 0.1447, 0.7955], ["O", 0.4935, 0.4511, 0.8448], ["O", 0.6655, 0.2576, 0.4511], ["Ho", 0.4288, 0.4152, 0.653], ["Zn", 0.0312, 0.9046, 0.8368], ["O", 0.1331, 0.6377, 0.6451], ["Ho", 0.2544, 0.8102, 0.304], ["Zn", 0.8274, 0.4159, 0.8708], ["O", 0.2558, 0.4716, 0.7826], ["O", 0.3919, 0.5895, 0.5806], ["O", 0.4214, 0.974, 0.8906], ["Zn", 0.1638, 0.4564, 0.6393], ["O", 0.9356, 0.6627, 0.408], ["O", 0.804, 0.1394, 0.6226], ["O", 0.6321, 0.5372, 0.0932], ["O", 0.5473, 0.0254, 0.4929], ["O", 0.9441, 0.0503, 0.4333], ["O", 0.253, 0.9117, 0.1454], ["O", 0.6404, 0.7754, 0.2034], ["O", 0.6486, 0.1232, 0.9034], ["Ho", 0.0057, 0.7616, 0.5769], ["Ho", 0.959, 0.2367, 0.4903], ["Ho", 0.6967, 0.7002, 0.0276], ["Zn", 0.9157, 0.49, 0.6524], ["O", 0.0094, 0.7487, 0.8875], ["O", 0.3663, 0.8344, 0.6209], ["O", 0.4985, 0.9799, 0.1289], ["O", 0.0605, 0.157, 0.6335], ["O", 0.5135, 0.7034, 0.9682], ["O", 0.4489, 0.3859, 0.4487], ["O", 0.6935, 0.7931, 0.5057], ["Ho", 0.3171, 0.2457, 0.4116], ["Ho", 0.63, 0.4391, 0.4356], ["O", 0.8594, 0.6405, 0.1261], ["Zn", 0.2217, 0.1996, 0.6779], ["Ho", 0.7362, 0.8006, 0.7076], ["Zn", 0.3508, 0.0497, 0.2111], ["Zn", 0.5475, 0.0892, 0.6502], ["Zn", 0.5928, 0.9673, 0.8649], ["Zn", 0.6305, 0.5366, 0.768], ["Zn", 0.1539, 0.473, 0.3905], ["O", 0.8922, 0.3715, 0.0125], ["O", 0.4537, 0.1902, 0.2687]]}, "run_times": ["r²SCAN and HSE06 on the channel's crystal in our DFT code (4 atoms): 11 s on 16 vCPUs (Intel Xeon).", "melt, quench and vibrations of the glass with PET-MAD, 6 runs (121 atoms): 2,553 to 4,402 s each on 4 vCPUs (AMD EPYC).", "r²SCAN relaxation of the glass in our DFT code, 6 runs (121 atoms): 184 to 1,174 s each on 16 vCPUs (AMD EPYC, Intel Xeon).", "levels of the glass in our DFT code, once with HSE06 and twice with dielectric-dependent PBE0, 6 runs (121 atoms): 358 to 782 s each on 16 vCPUs (AMD EPYC, Intel Xeon).", "melt and quench of the insulator on the channel with PET-MAD, 10 runs (298 atoms): 1,143 to 1,943 s each on 16 vCPUs (AMD EPYC).", "r²SCAN relaxation of the stack in our DFT code, 10 runs (388 atoms): 489 to 1,181 s each on 16 vCPUs (AMD EPYC, Intel Xeon)."]}